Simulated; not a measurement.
{"series": "Ions by the loss of X from CrCpX, in the gas", "what_changes": "the ligand X", "about": "These values are gathered from the members' own records, and the series may have further members that aren't given here. A pair of members is compared in the methods that have both. The methods disagree on it if two put it in opposite orders, each by more than any stated margin, and it's otherwise too close to tell if one is within that margin. Signs are counted likewise. A percentage is null where the mean size is within the margin. Agreement between methods doesn't show that they're right.", "quantities": [{"quantity": "the threshold at 0 K of dissociative attachment, with the electron on what is lost, in eV", "methods_and_checks": ["A threshold is the least energy that an electron has to bring for the parts at rest, with no barrier or resonance calculated, and a negative one means that the step gives out energy. Single points in PySCF, in a triple-zeta basis with diffuse functions (quadruple zeta for CCSD(T)), on ωB97X-D3(BJ) structures, with a shared spin–orbit shift and, unless the value is vertical, zero-point energy. A member may never have been made. Each ion has the lowest form that any start reached. Other isomers weren't searched for, and may lie lower. Thresholds of attachment aren't checked against measurements."], "members": [{"member": "e⁻ + CrCp2 → CrCp + Cp⁻ (X = Cp)", "ωB97M-V": 2.03, "PBE0-D3(BJ)": 1.98, "r²SCAN-D4": 2.34, "B2GP-PLYP-D3(BJ)": 2.12}, {"member": "e⁻ + CrCpF → CrCp + F⁻ (X = F)", "ωB97M-V": 2.34, "PBE0-D3(BJ)": 2.35, "r²SCAN-D4": 2.44, "B2GP-PLYP-D3(BJ)": 2.25, "CCSD(T)": 2.49}, {"member": "e⁻ + CrCp(NH2) → CrCp + NH2⁻ (X = NH2, amido)", "ωB97M-V": 3.02, "PBE0-D3(BJ)": 3.13, "r²SCAN-D4": 3.2, "B2GP-PLYP-D3(BJ)": 3.0, "CCSD(T)": 3.23}, {"member": "e⁻ + CrCp(OH) → CrCp + OH⁻ (X = OH, hydroxo)", "ωB97M-V": 2.73, "PBE0-D3(BJ)": 2.8, "r²SCAN-D4": 2.88, "B2GP-PLYP-D3(BJ)": 2.68, "CCSD(T)": 2.92}], "agreement": {"margin": 0.05, "all methods": {"on_each_member's_sign": {"agree": 4, "disagree": 0}, "on_each_pair's_order": {"agree": 6, "disagree": 0}}, "PBE0-D3(BJ) against ωB97M-V": {"on_each_member's_sign": {"agree": 4, "disagree": 0}, "on_each_pair's_order": {"agree": 6, "disagree": 0}, "mean_difference": 0.035, "mean_absolute_difference_as_percent_of_the_mean_size": 2.4, "mean_absolute_difference_in_changes_between_members_as_percent_of_their_mean_size": 16.1}, "r²SCAN-D4 against ωB97M-V": {"on_each_member's_sign": {"agree": 4, "disagree": 0}, "on_each_pair's_order": {"agree": 6, "disagree": 0}, "mean_difference": 0.185, "mean_absolute_difference_as_percent_of_the_mean_size": 7.3, "mean_absolute_difference_in_changes_between_members_as_percent_of_their_mean_size": 19.6}, "B2GP-PLYP-D3(BJ) against ωB97M-V": {"on_each_member's_sign": {"agree": 4, "disagree": 0}, "on_each_pair's_order": {"agree": 6, "disagree": 0}, "mean_difference": -0.0175, "mean_absolute_difference_as_percent_of_the_mean_size": 2.5, "mean_absolute_difference_in_changes_between_members_as_percent_of_their_mean_size": 17.0}, "CCSD(T) against ωB97M-V": {"on_each_member's_sign": {"agree": 3, "disagree": 0}, "on_each_pair's_order": {"agree": 3, "disagree": 0}, "mean_difference": 0.183, "mean_absolute_difference_as_percent_of_the_mean_size": 6.8, "mean_absolute_difference_in_changes_between_members_as_percent_of_their_mean_size": 8.8}}}, {"quantity": "the threshold at 0 K of dissociative ionisation, in eV", "methods_and_checks": ["A threshold is the least energy that an electron has to bring for the parts at rest, with no barrier or resonance calculated, and a negative one means that the step gives out energy. Single points in PySCF, in a triple-zeta basis with diffuse functions (quadruple zeta for CCSD(T)), on ωB97X-D3(BJ) structures, with a shared spin–orbit shift and, unless the value is vertical, zero-point energy. A member may never have been made. Each ion has the lowest form that any start reached. Other isomers weren't searched for, and may lie lower. The check that follows covers only the members that are marked as within it. On 16 measured thresholds of dissociative ionisation (of halomethanes, three hydrides and three carbonyls), ωB97M-V is off by a mean of 0.25 eV (2.1%), which passes the limit of 3% that was set beforehand, as do its trends."], "members": [{"member": "e⁻ + CrCp2 → CrCp⁺ + Cp + 2 e⁻ (X = Cp)", "ωB97M-V": 10.08, "PBE0-D3(BJ)": 9.96, "r²SCAN-D4": 10.31, "B2GP-PLYP-D3(BJ)": 10.27}, {"member": "e⁻ + CrCpF → CrCp⁺ + F + 2 e⁻ (X = F)", "ωB97M-V": 11.93, "PBE0-D3(BJ)": 11.82, "r²SCAN-D4": 12.01, "B2GP-PLYP-D3(BJ)": 11.91, "CCSD(T)": 12.06}, {"member": "e⁻ + CrCp(NH2) → CrCp⁺ + NH2 + 2 e⁻ (X = NH2, amido)", "ωB97M-V": 9.95, "PBE0-D3(BJ)": 9.92, "r²SCAN-D4": 10.01, "B2GP-PLYP-D3(BJ)": 9.96, "CCSD(T)": 10.18}, {"member": "e⁻ + CrCp(OH) → CrCp⁺ + OH + 2 e⁻ (X = OH, hydroxo)", "ωB97M-V": 10.7, "PBE0-D3(BJ)": 10.62, "r²SCAN-D4": 10.78, "B2GP-PLYP-D3(BJ)": 10.73, "CCSD(T)": 10.93}], "agreement": {"margin": 0.05, "all methods": {"on_each_member's_sign": {"agree": 4, "disagree": 0}, "on_each_pair's_order": {"agree": 5, "disagree": 0, "too_close_to_tell": 1}}, "PBE0-D3(BJ) against ωB97M-V": {"on_each_member's_sign": {"agree": 4, "disagree": 0}, "on_each_pair's_order": {"agree": 5, "disagree": 0, "too_close_to_tell": 1}, "mean_difference": -0.085, "mean_absolute_difference_as_percent_of_the_mean_size": 0.8, "mean_absolute_difference_in_changes_between_members_as_percent_of_their_mean_size": 4.6}, "r²SCAN-D4 against ωB97M-V": {"on_each_member's_sign": {"agree": 4, "disagree": 0}, "on_each_pair's_order": {"agree": 6, "disagree": 0}, "mean_difference": 0.113, "mean_absolute_difference_as_percent_of_the_mean_size": 1.1, "mean_absolute_difference_in_changes_between_members_as_percent_of_their_mean_size": 7.8}, "B2GP-PLYP-D3(BJ) against ωB97M-V": {"on_each_member's_sign": {"agree": 4, "disagree": 0}, "on_each_pair's_order": {"agree": 6, "disagree": 0}, "mean_difference": 0.0525, "mean_absolute_difference_as_percent_of_the_mean_size": 0.6, "mean_absolute_difference_in_changes_between_members_as_percent_of_their_mean_size": 9.9}, "CCSD(T) against ωB97M-V": {"on_each_member's_sign": {"agree": 3, "disagree": 0}, "on_each_pair's_order": {"agree": 3, "disagree": 0}, "mean_difference": 0.197, "mean_absolute_difference_as_percent_of_the_mean_size": 1.8, "mean_absolute_difference_in_changes_between_members_as_percent_of_their_mean_size": 5.1}}}, {"quantity": "the threshold at 0 K of dissociative attachment, with the electron on what remains, in eV", "methods_and_checks": ["A threshold is the least energy that an electron has to bring for the parts at rest, with no barrier or resonance calculated, and a negative one means that the step gives out energy. Single points in PySCF, in a triple-zeta basis with diffuse functions (quadruple zeta for CCSD(T)), on ωB97X-D3(BJ) structures, with a shared spin–orbit shift and, unless the value is vertical, zero-point energy. A member may never have been made. Each ion has the lowest form that any start reached. Other isomers weren't searched for, and may lie lower. Thresholds of attachment aren't checked against measurements."], "members": [{"member": "e⁻ + CrCp2 → CrCp⁻ + Cp (X = Cp)", "ωB97M-V": 3.02, "PBE0-D3(BJ)": 2.78, "r²SCAN-D4": 2.92, "B2GP-PLYP-D3(BJ)": 3.09}, {"member": "e⁻ + CrCpF → CrCp⁻ + F (X = F)", "ωB97M-V": 4.88, "PBE0-D3(BJ)": 4.63, "r²SCAN-D4": 4.62, "B2GP-PLYP-D3(BJ)": 4.74, "CCSD(T)": 4.87}, {"member": "e⁻ + CrCp(NH2) → CrCp⁻ + NH2 (X = NH2, amido)", "ωB97M-V": 2.89, "PBE0-D3(BJ)": 2.73, "r²SCAN-D4": 2.62, "B2GP-PLYP-D3(BJ)": 2.78, "CCSD(T)": 2.99}, {"member": "e⁻ + CrCp(OH) → CrCp⁻ + OH (X = OH, hydroxo)", "ωB97M-V": 3.64, "PBE0-D3(BJ)": 3.44, "r²SCAN-D4": 3.39, "B2GP-PLYP-D3(BJ)": 3.55, "CCSD(T)": 3.74}], "agreement": {"margin": 0.05, "all methods": {"on_each_member's_sign": {"agree": 4, "disagree": 0}, "on_each_pair's_order": {"agree": 5, "disagree": 0, "too_close_to_tell": 1}}, "PBE0-D3(BJ) against ωB97M-V": {"on_each_member's_sign": {"agree": 4, "disagree": 0}, "on_each_pair's_order": {"agree": 5, "disagree": 0, "too_close_to_tell": 1}, "mean_difference": -0.213, "mean_absolute_difference_as_percent_of_the_mean_size": 5.9, "mean_absolute_difference_in_changes_between_members_as_percent_of_their_mean_size": 4.7}, "r²SCAN-D4 against ωB97M-V": {"on_each_member's_sign": {"agree": 4, "disagree": 0}, "on_each_pair's_order": {"agree": 6, "disagree": 0}, "mean_difference": -0.22, "mean_absolute_difference_as_percent_of_the_mean_size": 6.1, "mean_absolute_difference_in_changes_between_members_as_percent_of_their_mean_size": 7.9}, "B2GP-PLYP-D3(BJ) against ωB97M-V": {"on_each_member's_sign": {"agree": 4, "disagree": 0}, "on_each_pair's_order": {"agree": 6, "disagree": 0}, "mean_difference": -0.0675, "mean_absolute_difference_as_percent_of_the_mean_size": 2.8, "mean_absolute_difference_in_changes_between_members_as_percent_of_their_mean_size": 9.9}, "CCSD(T) against ωB97M-V": {"on_each_member's_sign": {"agree": 3, "disagree": 0}, "on_each_pair's_order": {"agree": 3, "disagree": 0}, "mean_difference": 0.0633, "mean_absolute_difference_as_percent_of_the_mean_size": 1.8, "mean_absolute_difference_in_changes_between_members_as_percent_of_their_mean_size": 5.5}}}]}